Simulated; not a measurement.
{"formula": "Ta6Cr5Al", "space_group": "Immm", "property": "magnetic ground state among collinear orders", "method": {"name": "r²SCAN", "program": "dft", "known_error": "On metals of V to Ni other than oxides and halides in our tests, it told rightly whether a magnet has a net moment or is an antiferromagnet in 82 of 96, made strong magnets' net moments 14% too large on average, and gave moments to 13 of 22 that have no magnetic order. Its competing phases and elements may have used any of our builds. Put on one zero, their energies agreed within 0.13 meV per atom in nine of ten, but about one magnetic run in fifty ended in another state."}, "notes": ["The moments are spins alone, and a site's is that within a sphere whose radius is about 0.4 of its atom's shortest bond.", "A label such as Ta1 counts that element's sites, in the structure's order.", "The values with spin–orbit coupling rest on a further run, with no atom moved and the spins started along c. All the others leave it out.", "r²SCAN puts the magnetic metals Cr, Fe and Co too low in energy beside many of their compounds, so one that has been made can seem unstable, most of all where that element is among its competing phases.", "Plain r²SCAN's moments in the antiferromagnetic metals that we tested were about right where the measured ones are large, but 1 to 2 μB too high where those are about 2 μB or less. Plain r²SCAN also gives moments, small or large, to many metals that have no magnetic order."], "caution": "Some of these results are doubtful; see the notes after them.", "structure": {"cell": {"a": 4.367, "b": 6.231, "c": 13.2}, "sites": [["Ta", "4g", 0, 0.2384, 0], ["Ta", "8l", 0, 0.2546, 0.3301], ["Cr", "2b", 0, 0.5, 0.5], ["Cr", "4i", 0, 0, 0.168], ["Cr", "4j", 0.5, 0, 0.3399], ["Al", "2c", 0.5, 0.5, 0]], "relaxed_in": "r²SCAN", "starting_structure": "a guess, made by putting other elements into a known structure and scaling its cell"}, "values": {"magnetic_order": "antiferromagnetic", "kind_of_order_is_decided_in_this_method": false, "net_moment_μB_per_formula_unit": 0.0, "site_moments_μB": {"Ta1": [0.06, -0.06], "Ta2": [0.04, -0.04], "Cr1": [0.28, -0.28], "Cr2": [0.37, -0.37], "Cr3": [0.14, -0.14]}, "with_spin_orbit": {"sizes_of_spin_moments_μB": {"Cr": {"from": 0.05, "to": 0.22}}}, "without_it_on_the_same_k_points": {"sizes_of_spin_moments_μB": {"Cr": {"from": 0.05, "to": 0.21}}}, "list_of_orders": [{"order": "parallel spins (0.4 to 0.7 μB on Cr)", "energy_meV_per_magnetic_atom": -1.9}, {"order": "the ground state's order (spins opposed in 2/3 of the Cr2–Cr2 pairs at 4.37 Å)", "energy_meV_per_magnetic_atom": -0.8}, {"order": "no moments", "energy_meV_per_magnetic_atom": 0}]}, "ground_state": {"method": "r²SCAN", "program": "dft", "energy_above_hull_meV_per_atom": 119}, "notes_on_the_results": {"notes": ["By their coarse meshes of k-points, the list's energies can be several meV off.", "The magnetic order is undecided, since the lowest states are too close to rank with confidence. One of them has a net moment of 1.9 μB per formula unit, and the values are for another. Spins are parallel out to 3.11 Å, and opposed in 2/3 of the Cr2–Cr2 pairs at 4.37 Å and in none at 4.44 Å. The spins form alternating (010) layers, 3.1 Å apart. DFT often gives a metal weak moments that the real one lacks, so this one's may not be real.", "This is the lowest state found from 32 collinear starts. The list's distances and energies, per magnetic atom, are from rougher runs with fewer k-points, on the structure relaxed from parallel spins. With the two compared states relaxed and with the full k-points, this state lies 1.2 meV per magnetic atom below parallel spins. The atoms that count as magnetic here are 3/5 of the Cr."]}}